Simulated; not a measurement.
{"formula": "VPt9Sn2", "space_group": "P4/mmm", "property": "Bader charges", "method": {"name": "r²SCAN, with Bader's analysis of the density", "program": "our DFT code", "known_error": "In our tests on over 100 crystals, our DFT code's and VASP's mean charges of an element differed by 0.01 e in the median, and by about 0.3 e at most, in perchlorates, where our DFT code's match a calculation with all the electrons."}, "notes": ["Sites are numbered by element in the order of the structure's list, and are given only where an element's atoms differ by 0.05 e or more.", "A Bader charge is not an oxidation state: in a salt it's usually smaller, and in an alloy it also counts how the atoms share the space.", "Our own script averages the atoms' charges, and gives any maximum of the density on a bond between two like atoms of a non-metal or metalloid to those atoms.", "Electrons between the atoms, as in an electride, count as an atom's unless the density has a maximum there.", "The values leave out spin–orbit coupling.", "The remaining notes are on the crystal's structure and ground state.", "r²SCAN can give a metal moments that are too large, or that the real one lacks, and can choose the wrong order."], "caution": "The crystal's structure or ground state is in some doubt; see the notes after the results.", "values": {"mean_charges_e": {"V": 1.45, "Pt": -0.43, "Sn": 1.22}, "charges_of_unlike_sites_e": {"Pt1": -0.38, "Pt2": -0.4, "Pt3": -0.46, "Pt4": -0.44}, "mean_basin_volumes_Å3": {"V": 9.2, "Pt": 17.1, "Sn": 13.6}}, "structure": {"cell": {"a": 3.977, "c": 11.999}, "sites": [["V", "1a", 0, 0, 0], ["Pt", "1c", 0.5, 0.5, 0], ["Pt", "2e", 0, 0.5, 0.5], ["Pt", "2h", 0.5, 0.5, 0.3296], ["Pt", "4i", 0, 0.5, 0.157], ["Sn", "2g", 0, 0, 0.3294]], "relaxed_in": "r²SCAN", "starting_structure": "a calculated one, made by putting other elements into a structure from the Materials Project or the Crystallography Open Database and relaxing it with the learned potential PET-OMat"}, "ground_state": {"method": "r²SCAN", "program": "our DFT code", "energy_above_hull_meV_per_atom": 4, "magnetic_order": "ferromagnetic", "kind_of_order_is_decided_in_this_method": false}, "notes_on_the_results": {"notes": ["The remaining notes are on the crystal's structure and ground state.", "The magnetic order is undecided, since the lowest states are too close to rank with confidence."]}, "run_times": {"this_property": ["Our DFT code, r²SCAN single point with Bader charges (12 atoms, 648 k-points, spin-polarised): 40 s on 16 vCPUs (AMD EPYC)."]}}